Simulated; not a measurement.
{"formula": "Ba2Ta2O7", "space_group": "C2/m", "property": "orbital make-up of the electronic states", "method": {"name": "r²SCAN, with Löwdin's projections of the states", "program": "our DFT code", "known_error": "In our tests on 61 crystals, our DFT code and VASP agreed within 0.05 eV on a centre and 1 point on a share nine times in ten, but another choice of orbitals often changes a share by 10 to 60% of itself, and typically moves a centre by 0.1 eV, or by 0.3 for an early metal's d and 0.7 for a metal's p."}, "notes": ["Our DFT code projects the states on free atoms' orbitals, made orthogonal by Löwdin's method, and our own script averages over energy, so counts and shares are approximate.", "A shell's centre is the mean energy of the middle 80% of its filled states, over all its element's atoms, and its marks are the means around their 10% and 90% points. Its count includes its share of the bonds, so a formally empty shell has one too.", "What a shell has below the lowest energy that is counted, as in the 2s bands of N, O and F, is left out, so its count can be short.", "Energies are from the valence-band top, and states are counted down to −12 eV, or −17 for Ba 5p. A shell may have gaps between its marks, so its centre is a mean and needn't be a level. Weight in a distant band can pull a mark far out, and the centre too.", "The shares of the highest filled and the lowest empty state are means over any states that are degenerate with them. Those within 0.3 eV can differ, since a flatter band nearby can outweigh that state.", "The empty d shell of Ba is projected on for the shares, and not for the counts.", "The d shell of Ba is wide enough to take in part of the neighbours' states, so its weight in the filled states can be too high.", "These states are calculated without spin–orbit coupling, which would split Ba 5p and Ta 5d.", "The remaining notes are on the crystal's structure and ground state.", "In a wide-gap oxide of Ti, V, Nb, Ta, Mo or W, the gap in r²SCAN is typically 0 to 15% below the measured edge of absorption, by our tests."], "caution": "Some of these results are doubtful; see the notes after them.", "values": {"filled_shells": {"Ba 5p": {"electrons_per_atom": 6.0, "centre_eV": -9.66, "lower_mark_eV": -9.8, "upper_mark_eV": -8.7}, "Ta 5d": {"electrons_per_atom": 2.5, "centre_eV": -2.46, "lower_mark_eV": -3.7, "upper_mark_eV": -1.6}, "O 2p": {"electrons_per_atom": 5.0, "centre_eV": -1.44, "lower_mark_eV": -3.2, "upper_mark_eV": -0.2}}, "shares_within_0.3_eV_of_the_valence_band_top_percent": {"O 2p": 95, "Ba 5d": 2, "Ta 5d": 1, "the rest": 3}, "shares_within_0.3_eV_of_the_conduction_band_bottom_percent": {"Ba 5d": 5, "O 2p": 1, "Ta 5d": 1, "the rest": 92}, "shares_of_the_highest_filled_state_percent": {"O 2p": 97, "the rest": 3}, "shares_of_the_lowest_empty_state_percent": {"Ba 5d": 4, "Ta 5d": 1, "the rest": 96}}, "structure": {"cell": {"a": 7.961, "b": 10.555, "c": 5.474, "beta": 101.68}, "sites": [["Ba", "4g", 0, 0.304, 0], ["Ta", "4i", 0.2229, 0, 0.4143], ["O", "2c", 0, 0, 0.5], ["O", "4i", 0.3858, 0, 0.7038], ["O", "8j", 0.2396, 0.1428, 0.2298]], "relaxed_in": "r²SCAN", "starting_structure": "a calculated one from the Alexandria database"}, "ground_state": {"method": "r²SCAN", "program": "our DFT code", "energy_above_hull_meV_per_atom": 145, "magnetic_order": "none"}, "notes_on_the_results": {"notes": ["The highest energy at which Ba 5p holds most of the states is −9.52 eV, and the next band begins 5.10 eV above that.", "The rest of the states lies in shells that aren't named, such as most elements' outer s, or in no orbital, as between the atoms. At the conduction-band bottom it is so large that the named shells are a poor description. Most metals' empty p shells aren't projected on, so their neighbours' counts and shares take in part of that weight.", "The remaining notes are on the crystal's structure and ground state.", "Another structure of this formula, one from the Materials Project in space group Cmcm, lies 132 meV per atom below the crystal."]}, "run_times": {"this_property": ["Our DFT code, r²SCAN single point with density of states, 2 runs (11 atoms, 80 k-points, 891-point k-mesh for the density of states): 19 to 22 s each on 16 vCPUs (AMD EPYC).", "Of these, the runs added for the analysis of the shells (methods run: r²SCAN) used 5.9 vCPU-minutes.", "Of these, the runs added for the analysis of the band edges (methods run: r²SCAN) used 5.1 vCPU-minutes.", "A calculation may also rest on runs that weren't added for it."]}}